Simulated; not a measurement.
{"formula": "Bi4Ru2O11", "space_group": "P-1", "property": "surface energy and band edges", "of": {"face": "(0 1 0)", "termination": "BiO, with O at 0.27 Å and Bi at 0.54 Å beneath it as cut"}, "method": {"name": "r²SCAN on a slab", "program": "dft", "known_error": "Magnets with a gap are untested, and on ten faces of other crystals ionisation energies were on average 0.8 eV too low in r²SCAN and 0.4 eV off in HSE06, and up to 1.7 and 1.1 too low."}, "notes": ["The slab was started in the crystal's magnetic order, and no other was tried at the face.", "The moments are sizes, for each element's outermost atoms, however deep those lie. Each is within a sphere whose radius is about 0.4 of its atom's shortest bond, so a change in that bond at the face changes the value by that alone.", "The cut breaks 12.5 Bi–O (2.37 to 2.58 Å) and 3.1 Ru–O (1.98 Å) bonds per nm², for the two new faces together.", "The slab's atoms weren't shaken in DFT, so any distortion that orders the orbitals at the face may have been missed. In our tests with a U on six faces whose ions have a choice of orbitals, shaking lowered two surface energies, by 12 and 23%.", "The slab is bare and stoichiometric. A learned potential (PET-OMat) chose its cut and starting positions, from which r²SCAN relaxed it, with its middle held. A reconstruction may have been missed.", "The remaining notes are on the crystal's structure and ground state.", "The magnetic orders were compared without spin–orbit coupling, which is strong on Ru, and can change which is lowest.", "r²SCAN can choose the wrong magnetic order, or give one to a crystal that really has none."], "caution": "Some of these results are doubtful; see the notes after them.", "values": {"surface_energy_J_per_m2": 0.6, "ionisation_energy_eV": 4.91, "electron_affinity_eV": 4.5, "gap_at_face_eV": 0.41, "tensile_surface_stress_averaged_over_directions_N_per_m": 0.6, "outer_atoms_move_out_from_slab_middle_A": {"O": -0.03, "Bi": -0.19}, "moment_within_spheres_of_topmost_atoms_μB": {"Ru": 1.23}, "their_moment_within_spheres_in_the_crystal_μB": {"Ru": 1.26}}, "structure": {"cell": {"a": 6.494, "b": 7.497, "c": 9.854, "alpha": 79.18, "beta": 88.64, "gamma": 89.96}, "sites": [["Bi", "2i", 0.0232, 0.0493, 0.3218], ["Bi", "2i", 0.1026, 0.5476, 0.3318], ["Bi", "2i", 0.2558, 0.3739, 0.0183], ["Bi", "2i", 0.253, 0.8753, 0.0216], ["Ru", "2i", 0.431, 0.2041, 0.6857], ["Ru", "2i", 0.4347, 0.7032, 0.6885], ["O", "2i", 0.0371, 0.0882, 0.1052], ["O", "2i", 0.0831, 0.6142, 0.1139], ["O", "2i", 0.1404, 0.2465, 0.6502], ["O", "2i", 0.1391, 0.668, 0.6744], ["O", "2i", 0.2725, 0.2744, 0.268], ["O", "2i", 0.2764, 0.8449, 0.2659], ["O", "2i", 0.3481, 0.946, 0.7167], ["O", "2i", 0.3865, 0.1825, 0.8858], ["O", "2i", 0.4093, 0.6328, 0.896], ["O", "2i", 0.5044, 0.5428, 0.3267], ["O", "2i", 0.492, 0.7866, 0.5011]], "relaxed_in": "r²SCAN", "starting_structure": "a guess, made by putting other elements into another crystal's structure, and relaxing or resizing it with learned potentials", "slab": {"atoms": 204, "thickness_A": 22.1, "surface_cell": {"a": 9.85, "b": 12.99, "gamma": 88.6}}}, "ground_state": {"method": "r²SCAN", "program": "dft", "energy_above_hull_meV_per_atom": 2, "magnetic_order": "antiferromagnetic"}, "notes_on_the_results": {"notes": ["HSE06 wasn't run on this slab, and so gives no band edges, but it gives the crystal a gap of 1.35 eV.", "The values leave out spin–orbit coupling, which takes the crystal's gap from 0.41 to 0.37 eV, and can move both band edges.", "Another cut of this face, which the learned potential puts about as low or lower, wasn't calculated to the end or failed a check.", "The remaining notes are on the crystal's structure and ground state.", "The ground state's band edges weren't searched for again with spin–orbit coupling, so its gap with that may be too wide.", "Without a U, the gap in r²SCAN of a compound with moments on an open d shell can be several times too narrow."]}, "run_times": {"this_property": ["The learned potential PET-OMat, first guess at the structure, which DFT may not use (68 atoms): 19 s on 4 vCPUs (AMD EPYC).", "The learned potential PET-OMat, screening and relaxations of candidate slabs, 5 runs: from 9 s (at most 96 atoms) to 11 min (at most 200 atoms, 7 faces) on 16 vCPUs, summing to 23 min.", "r²SCAN relaxation in a fixed cell, 6 runs (spin-polarised, cell with vacuum): from 2.9 min (68 atoms, 9 k-points, 9 steps) to 10 min (204 atoms, 6 k-points, 7 steps) on 16 vCPUs (AMD EPYC), summing to 41 min.", "r²SCAN relaxation in a fixed cell (204 atoms, 15 k-points, spin-polarised, cell with vacuum, 6 steps): 8.8 min on 32 vCPUs (AMD EPYC).", "r²SCAN single point, 8 runs (spin-polarised): from 78 s (68 atoms, 36 k-points) to 15 min (136 atoms, 40 k-points, cell with vacuum) on 16 vCPUs (AMD EPYC), summing to 47 min.", "r²SCAN single point (204 atoms, 40 k-points, spin-polarised, cell with vacuum): 17 min on 32 vCPUs (Intel Xeon).", "r²SCAN single point with band energies (204 atoms, 40 k-points, bands at 17 k-points, spin-polarised, cell with vacuum): 14 min on 32 vCPUs (AMD EPYC).", "r²SCAN single point with band energies, 3 runs (spin-polarised): from 48 s (68 atoms, 12 k-points, bands at 1 k-point) to 8.1 min (204 atoms, 9 k-points, bands at 14 k-points, cell with vacuum) on 16 vCPUs (AMD EPYC), summing to 9.9 min.", "HSE06 single point with band energies (68 atoms, 4 k-points, bands at 4 k-points, spin-polarised): 2.8 min on 32 vCPUs (AMD EPYC).", "Together these used 55 vCPU-hours.", "These runs were for 4 cuts of its faces together."]}}